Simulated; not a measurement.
{"formula": "Cs8Ta6O19", "space_group": "I4/m", "property": "phonon spectrum", "method": {"name": "harmonic phonons by finite displacements in r²SCAN", "program": "The DFT code for the forces and phonopy 4.13 for the interpolation, with our own scripts for the force constants and sums", "known_error": "In our tests of r²SCAN on insulators without moments, the highest optical frequency at Γ, without any longitudinal shift, was typically 1.3% from the measured one (91 crystals) and the entropy at 298 K 1.2% (62), with nine in ten within about 6 and 4%, but one soft polar mode was 30% too low."}, "notes": ["The force constants are from frozen waves at 3 distinct wavevectors, on a superlattice that is at least 14 Å across.", "The LO–TO splitting is from Born charges and ε∞ found by perturbation theory with r²SCAN.", "The sums over the modes are given whether or not the crystal survives to each temperature, and leave out anharmonicity and thermal expansion.", "An instability between the calculated wavevectors could be missed, as could a weak one to a uniform strain.", "The Debye temperature is that of a Debye spectrum with the same mean frequency, and can lie far from the usual one, which rests on the sound waves.", "The dispersion's lines are in the reciprocal axes of the conventional cell, and run from Γ up to the wave that doubles the primitive cell. A point with * is interpolated, which is least sure for the lowest branches, and can make a real mode imaginary. At ζ = 0 the longitudinal modes have their shift for that direction. Only the lowest and the highest modes are listed, and … stands for the rest.", "Wavevectors q are in the reciprocal axes of the conventional cell.", "The values leave out spin–orbit coupling.", "The remaining notes are on the crystal's structure and ground state.", "In a wide-gap oxide of Ti, V, Nb, Ta, Mo or W, the gap in r²SCAN is typically 0 to 15% below the measured edge of absorption, by our tests."], "caution": "Some of these results are doubtful; see the notes after them.", "structure": {"cell": {"a": 9.955, "c": 14.011}, "sites": [["Cs", "16i", 0.0819, 0.2842, 0.3511], ["Ta", "4e", 0, 0, 0.167], ["Ta", "8h", 0.108, 0.2125, 0], ["O", "2a", 0, 0, 0], ["O", "4e", 0, 0, 0.2966], ["O", "8h", 0.0826, 0.7377, 0], ["O", "8h", 0.2039, 0.3671, 0], ["O", "16i", 0.0913, 0.1745, 0.1395]], "relaxed_in": "r²SCAN", "starting_structure": "a measured one from the Crystallography Open Database"}, "values": {"has_imaginary_modes": null, "highest_frequency_cm-1": 853, "optical_frequencies_at_gamma_cm-1": [18, 18, 29, 41, 44, 45, 45, 45, 49, 49, 52, 57, 58, 60, 60, 64, 64, 66, 70, 73, 78, 84, 87, 87, 87, 87, 98, 125, 128, 128, 130, 130, 161, 161, 163, 172, 172, 179, 187, 189, 189, 220, 220, 220, 223, 234, 235, 241, 241, 245, 255, 255, 257, 257, 260, 276, 327, 327, 350, 395, 395, 400, 401, 414, 414, 442, 449, 451, 465, 467, 467, 476, 476, 499, 510, 512, 514, 514, 514, 514, 524, 541, 542, 542, 561, 689, 705, 705, 717, 737, 810, 814, 825, 826, 826, 849], "frequencies_at_zone_boundary_cm-1": {"q = (1/2, 1/2, 0)": [8, 28, 29, 32, 35, 36, 38, 43, 44, 45, 47, 48, 52, 53, 57, 59, 60, 60, 61, 66, 68, 73, 75, 75, 81, 82, 89, 89, 91, 92, 123, 126, 128, 130, 132, 162, 163, 165, 173, 173, 179, 187, 187, 190, 217, 220, 221, 222, 235, 238, 238, 242, 243, 253, 256, 257, 260, 260, 278, 326, 328, 349, 400, 401, 410, 412, 418, 430, 442, 449, 450, 466, 469, 471, 476, 478, 498, 500, 509, 511, 513, 519, 519, 527, 544, 546, 554, 558, 692, 712, 720, 721, 768, 812, 813, 823, 825, 830, 853], "q = (0, 0, 1)": [25, 30, 30, 31, 31, 35, 40, 40, 43, 46, 46, 48, 50, 50, 60, 61, 65, 65, 66, 66, 67, 70, 74, 78, 81, 81, 83, 83, 84, 102, 124, 125, 127, 132, 132, 162, 162, 166, 173, 173, 180, 187, 189, 189, 221, 221, 221, 223, 234, 236, 237, 237, 242, 254, 254, 259, 259, 260, 278, 326, 326, 351, 403, 406, 406, 413, 413, 444, 445, 446, 449, 467, 467, 468, 477, 477, 500, 500, 500, 510, 514, 514, 516, 537, 540, 549, 549, 559, 702, 708, 708, 737, 755, 812, 822, 825, 827, 827, 846]}, "dispersion_cm-1": {"(ζ, 0, 0)": {"ζ = 0": [0, 0, 0, 18, 18, 29, 41, 44, 45, 45, 45, 49, 52, 52, 57, 58, 60, 64, 64, 64, "…", 814, 825, 826, 837, 849], "ζ = 1/2*": [16, 19, 27, 29, 35, 37, 38, 41, 44, 46, 48, 50, 51, 53, 57, "…", 813, 823, 827, 834, 849], "ζ = 1": [25, 30, 30, 31, 31, 35, 40, 40, 43, 46, 46, 49, 50, 51, 60, 61, 65, 65, 66, 66, 67, "…", 812, 822, 825, 827, 827, 846]}, "(ζ, ζ, 0)": {"ζ = 0": [0, 0, 0, 18, 18, 29, 41, 44, 45, 45, 45, 49, 52, 52, 57, 58, 60, 64, 64, 64, "…", 814, 825, 826, 837, 849], "ζ = 1/4*": [10, 17, 21, 26, 28, 35, 40, 41, 43, 45, 47, 48, 51, 55, 58, "…", 813, 824, 825, 834, 851], "ζ = 1/2": [8, 28, 29, 32, 35, 36, 38, 43, 44, 45, 47, 48, 52, 53, 57, "…", 813, 823, 825, 830, 853]}, "(0, 0, ζ)": {"ζ = 0": [0, 0, 0, 18, 18, 29, 41, 44, 45, 45, 45, 49, 49, 53, 57, 58, 60, 60, 64, 64, 66, 70, "…", 810, 823, 825, 826, 826, 849], "ζ = 1/2*": [18, 18, 26, 28, 28, 35, 37, 44, 44, 45, 45, 47, 47, 52, 58, 60, 60, 61, 65, 70, "…", 810, 824, 825, 827, 827, 847], "ζ = 1": [25, 30, 30, 31, 31, 35, 40, 40, 43, 46, 46, 49, 50, 51, 60, 61, 65, 65, 66, 66, 67, "…", 812, 822, 825, 827, 827, 846]}}, "density_of_states": {"bin_width_cm-1": 50, "percent_of_modes": [12, 18, 5, 9, 9, 6, 2, 1, 7, 7, 10, 1, 0, 1, 3, 1, 6, 0]}, "mean_frequency_cm-1": 299, "mean_frequency_by_element_cm-1": {"Cs": 61, "Ta": 179, "O": 437}, "debye_temperature_of_the_mean_frequency_K": 574, "widest_gap_cm-1": 128, "branch_groups": [{"branches": 35, "range_cm-1": [0, 132], "kinetic_energy_percent": {"Cs": 68, "Ta": 26}}, {"branches": 6, "range_cm-1": [161, 180], "kinetic_energy_percent": {"Ta": 80, "O": 19}}, {"branches": 3, "range_cm-1": [187, 192], "kinetic_energy_percent": {"O": 79, "Ta": 20}}, {"branches": 4, "range_cm-1": [217, 223], "kinetic_energy_percent": {"O": 75, "Ta": 24}}, {"branches": 10, "range_cm-1": [234, 261], "kinetic_energy_percent": {"O": 95}}, {"branches": 1, "range_cm-1": [276, 278], "kinetic_energy_percent": {"O": 99}}, {"branches": 2, "range_cm-1": [326, 329], "kinetic_energy_percent": {"O": 98}}, {"branches": 1, "range_cm-1": [349, 352], "kinetic_energy_percent": {"O": 99}}, {"branches": 9, "range_cm-1": [395, 453], "kinetic_energy_percent": {"O": 94}}, {"branches": 5, "range_cm-1": [465, 478], "kinetic_energy_percent": {"O": 94}}, {"branches": 12, "range_cm-1": [498, 561], "kinetic_energy_percent": {"O": 95}}, {"branches": 5, "range_cm-1": [689, 768], "kinetic_energy_percent": {"O": 92}}, {"branches": 5, "range_cm-1": [810, 837], "kinetic_energy_percent": {"O": 96}}, {"branches": 1, "range_cm-1": [846, 853], "kinetic_energy_percent": {"O": 92}}], "zero_point_energy_meV_per_atom": 55.6, "vibrational_free_energy_meV_per_atom": {"50 K": 54, "100 K": 50, "200 K": 32, "298 K": 6, "600 K": -111, "1000 K": -323}, "vibrational_entropy_J_per_K_mol_atoms": {"50 K": 5.6, "100 K": 11.9, "200 K": 21.7, "298 K": 29.2, "600 K": 44.5, "1000 K": 56.8}, "isochoric_heat_capacity_J_per_K_mol_atoms": {"50 K": 7.0, "100 K": 11.4, "200 K": 17.0, "298 K": 20.1, "600 K": 23.4, "1000 K": 24.3}, "isochoric_specific_heat_at_298_K_J_per_g_K": 0.27, "mean_on_site_force_constant_N_per_m": {"Cs": 35, "Ta": 605, "O": 220}, "rms_displacement_along_one_axis_at_298_K_Å": null, "rms_displacement_along_one_axis_at_0_K_Å": null, "rms_displacement_by_axis_at_298_K_Å": null}, "ground_state": {"method": "r²SCAN", "program": "dft", "energy_above_hull_meV_per_atom": 0, "magnetic_order": "none"}, "notes_on_the_results": {"notes": ["The mode of 8 cm⁻¹ at q = (1/2, 1/2, 0) is within the calculation's noise of zero, and so might be imaginary.", "The optical frequencies at Γ are without the shift of the longitudinal modes, which takes none above the highest.", "The zone's boundary is listed only where a wave doubles the cell. The softest mode there has 60% of its kinetic energy on Cs, 27% on Ta and 13% on O. O moves furthest.", "A mode at Γ or on the zone's boundary is too soft, beside the calculation's noise, to be sure of its frequency or that it's real, so the displacements are unsettled and may be far off, and the sums at 50 to 200 K are less sure than the rest."]}, "run_times": {"this_property": ["r²SCAN single point (33 atoms, 16 k-points): 13 s on 4 vCPUs (AMD EPYC).", "r²SCAN single point, 76 runs: from 7 s (33 atoms, 16 k-points) to 46 s (66 atoms, 8 k-points) on 16 vCPUs, summing to 26 min.", "r²SCAN DFPT permittivity and Born charges with their ground state (33 atoms, 16 k-points, further k-points of its own for the field's response): 14 s on 16 vCPUs (AMD EPYC).", "phonopy, phonon spectrum and thermal properties from given force constants (33 atoms): 34 s on 4 vCPUs (Intel Xeon).", "phonopy, phonon density of states from given force constants (33 atoms): 13 s on 4 vCPUs (Intel Xeon).", "phonopy, phonon dispersion from given force constants (33 atoms): 2 s on 4 vCPUs (Intel Xeon).", "Together these used 7.0 vCPU-hours."]}}